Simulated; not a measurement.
{"formula": "CuNi2SbO6", "space_group": "P1", "property": "Bader charges", "method": {"name": "r²SCAN+U (U = 3 eV on Cu and 2.4 eV on Ni), with Bader's analysis of the density", "program": "our DFT code", "known_error": "In our tests on over 100 crystals, our DFT code's and VASP's mean charges of an element differed by 0.01 e in the median, and by about 0.3 e at most, in perchlorates, where our DFT code's match a calculation with all the electrons."}, "notes": ["Sites are numbered by element in the order of the structure's list, and are given only where an element's atoms differ by 0.05 e or more.", "A Bader charge is not an oxidation state: in a salt it's usually smaller, and in an alloy it also counts how the atoms share the space.", "Our own script averages the atoms' charges, and gives any maximum of the density on a bond between two like atoms of a non-metal or metalloid to those atoms.", "The values leave out spin–orbit coupling.", "The remaining notes are on the crystal's structure and ground state.", "In our tests on ten oxides and oxychlorides of divalent Cu, the gap in r²SCAN with a U missed measured ones by 0.4 eV on average, and was from 1.0 too narrow to 0.4 too wide.", "r²SCAN+U can choose the wrong magnetic order, or give one to a crystal that really has none.", "Where Cu is beyond divalent, the gap and the moments can be false: r²SCAN with a U gave both to LaCuO₃, whose films are paramagnetic metals (Wang et al., arXiv:2504.07369, 2025)."], "structure": {"cell": {"a": 4.976, "b": 5.105, "c": 5.316, "alpha": 63.09, "beta": 89.31, "gamma": 62.56}, "sites": [["Cu", "1a", 0, 0, 0], ["Ni", "1a", 0.2027, 0.5826, 0.6089], ["Ni", "1a", 0.7099, 0.5811, 0.1101], ["Sb", "1a", 0.5054, 0.9857, 0.5131], ["O", "1a", 0.1154, 0.0848, 0.3098], ["O", "1a", 0.3024, 0.0979, 0.8062], ["O", "1a", 0.4542, 0.4391, 0.3394], ["O", "1a", 0.582, 0.5157, 0.8107], ["O", "1a", 0.8036, 0.7782, 0.314], ["O", "1a", 0.9048, 0.7785, 0.8183]], "relaxed_in": "r²SCAN+U (U = 3 eV on Cu and 2.4 eV on Ni)", "starting_structure": "a calculated one from the Alexandria database"}, "values": {"mean_charges_e": {"Cu": 1.28, "Ni": 1.4, "Sb": 3.0, "O": -1.18}, "charges_of_unlike_sites_e": {"Ni1": 1.37, "Ni2": 1.44, "O1": -1.22, "O2": -1.21, "O3": -1.18, "O4": -1.14, "O5": -1.19, "O6": -1.14}, "mean_basin_volumes_Å3": {"Cu": 9.1, "Ni": 8.3, "Sb": 9.3, "O": 11.4}}, "ground_state": {"method": "r²SCAN+U", "program": "our DFT code", "energy_above_hull_meV_per_atom": 74, "magnetic_order": "antiferromagnetic"}, "run_times": {"this_property": ["Our DFT code, r²SCAN+U single point with Bader charges (20 atoms, 480 k-points, spin-polarised): 3.4 min on 16 vCPUs (AMD EPYC)."]}}